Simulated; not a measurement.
{"formula": "Ba3SnAs4", "space_group": "Pnma", "property": "electric field gradients and quadrupole couplings", "method": {"name": "r²SCAN+rVV10", "program": "dft", "known_error": "In our tests on 74 crystals, 83 quadrupole couplings of various elements lay typically 10% from the measured ones, and within 25% four times in five, though small ones can be far off."}, "notes": ["The gradients are for atoms at rest. Vzz is the tensor's principal value of largest size. A coupling is the size of eQVzz/h, for the isotope's tabulated quadrupole moment Q (Stone, IAEA, INDC(NDS)-0833, 2021). A site's number counts its element's sites in the structure's order.", "Spin–orbit coupling is left out, which can move the gradients at and beside Sn. In our tests it moved some heavy elements' by next to nothing, and Bi's in Bi₂Se₃ by over half."], "caution": "Some of these results are doubtful; see the notes after them.", "values": {"sites": {"Ba1": {"Vzz_1e21_V_per_m2": -8.58, "asymmetry": 0.4, "isotope": "137Ba", "quadrupole_coupling_size_MHz": 49.0, "highest_NQR_line_MHz": 25.1}, "Ba2": {"Vzz_1e21_V_per_m2": 11.3, "asymmetry": 0.29, "isotope": "137Ba", "quadrupole_coupling_size_MHz": 64.7, "highest_NQR_line_MHz": 32.8}, "Sn": {"Vzz_1e21_V_per_m2": 6.85, "asymmetry": 0.8}, "As1": {"Vzz_1e21_V_per_m2": 18.6, "asymmetry": 0.32, "Vzz_axis": "towards a neighbouring Sn", "isotope": "75As", "quadrupole_coupling_size_MHz": 140, "highest_NQR_line_MHz": 71.1}, "As2": {"Vzz_1e21_V_per_m2": 20.8, "asymmetry": 0.26, "Vzz_axis": "towards a neighbouring Sn", "isotope": "75As", "quadrupole_coupling_size_MHz": 156, "highest_NQR_line_MHz": 79.1}, "As3": {"Vzz_1e21_V_per_m2": -21.8, "asymmetry": 0.92, "Vzz_axis": "at 89° to its shortest bond (to As)", "isotope": "75As", "quadrupole_coupling_size_MHz": 164, "highest_NQR_line_MHz": 92.7}}}, "structure": {"cell": {"a": 8.836, "b": 11.198, "c": 10.265}, "sites": [["Ba", "4c", 0.1584, 0.25, 0.0955], ["Ba", "8d", 0.0454, 0.5517, 0.3137], ["Sn", "4c", 0.2704, 0.25, 0.548], ["As", "4c", 0.0277, 0.25, 0.4066], ["As", "4c", 0.1928, 0.25, 0.7883], ["As", "8d", 0.1271, 0.5361, 0.9664]], "relaxed_in": "r²SCAN+rVV10", "starting_structure": "a calculated one from the Alexandria database"}, "ground_state": {"method": "r²SCAN+rVV10", "program": "dft", "energy_above_hull_meV_per_atom": 28, "magnetic_order": "none"}, "notes_on_the_results": {"notes": ["By Löwdin's projections, As1's p orbital along the axis of Vzz holds 1.09 electrons, and the two across it 1.43 each on average; As2's p orbital along the axis of Vzz holds 1.09 electrons, and the two across it 1.39 each on average; As3's p orbital along the axis of Vzz holds 1.47 electrons, and the two across it 1.08 each on average. These counts move charge from anions to cations, so they compare only between sites with like neighbours, and to about 0.03 electron. In our tests such counts followed large changes of a gradient, but not always those of about 10%.", "Where the asymmetry is near 1, Vzz's sign and axis say little.", "The remaining notes are on the crystal's structure and ground state.", "At its size, the gap in r²SCAN+rVV10 is typically 20 to 40% too narrow, by our tests, and can be under half the real one."]}, "run_times": {"this_property": ["r²SCAN+rVV10 single point with electric field gradients (32 atoms, 54 k-points): 25 s on 16 vCPUs (AMD EPYC).", "r²SCAN+rVV10 single point (32 atoms, 54 k-points): 87 s on 16 vCPUs (Intel Xeon).", "Together these used 30 vCPU-minutes."]}}